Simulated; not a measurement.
{"formula": "Nb6MnFe", "space_group": "I4/mmm", "property": "altermagnetism and spin splitting", "method": {"name": "r²SCAN", "program": "dft", "known_error": "Its classing of a given order agreed with a second analysis for all 137 antiferromagnets in our tests, so it is as sure as the calculated order and structure."}, "notes": ["In the calculated order, spins are parallel out to 4.57 Å, and opposed in all of the Fe–Mn pairs at 6.38 Å and in none of the Fe–Fe pairs at 6.46 Å. The real crystal's pattern can be another.", "The remaining notes are on the crystal's structure and ground state.", "r²SCAN puts the magnetic metals Cr, Fe and Co too low in energy beside many of their compounds, so one that has been made can seem unstable, most of all where that element is among its competing phases.", "r²SCAN can give a metal moments that are too large, or that the real one lacks, and can choose the wrong order."], "values": {"is_altermagnet": false, "largest_spin_moment_within_a_sphere_μB": 2.78}, "structure": {"cell": {"a": 4.568, "c": 12.764}, "sites": [["Nb", "4e", 0, 0, 0.2475], ["Nb", "8g", 0, 0.5, 0.1205], ["Mn", "2a", 0, 0, 0], ["Fe", "2b", 0, 0, 0.5]], "relaxed_in": "r²SCAN", "starting_structure": "a calculated one from the Alexandria database"}, "ground_state": {"method": "r²SCAN", "program": "dft", "energy_above_hull_meV_per_atom": 73, "magnetic_order": "antiferromagnetic"}, "notes_on_the_results": {"notes": ["It isn't an altermagnet, since a translation takes one spin's atoms to the other's, which makes the two spins' bands the same at every k-point. None of the orders that were searched is one."]}}